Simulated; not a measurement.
{"formula": "Ba2Au4Zn3In", "space_group": "P-4m2", "property": "plasma frequency and Fermi velocity", "method": {"name": "r²SCAN", "program": "The DFT code and BoltzTraP2 26.3.1", "known_error": "In our tests on 28 metals, its plasma frequencies missed the measured ones by 13% in the median and were mostly too high, most of all in the magnets Fe and FeSn, at 1.7 and 2.6 times the measured."}, "notes": ["BoltzTraP2 interpolated the bands from 594 irreducible k-points. The sums over the Fermi surface are at 300 K, without spin–orbit coupling. The plasma frequency is Drude's, unscreened. All electrons are taken to have one mean free path λ, which isn't calculated. Correlations that make electrons heavier are left out."], "values": {"plasma_frequency_eV": 4.06, "rms_fermi_velocity_1e5_m_per_s": 5.82, "resistivity_times_mean_free_path_1e-16_ohm_m2": 18.8, "lowest_plasma_frequency_eV": 3.15, "highest_plasma_frequency_eV": 4.45, "resistivity_times_mean_free_path_along_best_axis_1e-16_ohm_m2": 15.5, "resistivity_times_mean_free_path_along_worst_axis_1e-16_ohm_m2": 32.9}, "structure": {"cell": {"a": 4.756, "c": 10.43}, "sites": [["Ba", "2g", 0, 0.5, 0.2373], ["Au", "1a", 0, 0, 0], ["Au", "1b", 0.5, 0.5, 0], ["Au", "2g", 0, 0.5, 0.6353], ["Zn", "1c", 0.5, 0.5, 0.5], ["Zn", "2g", 0, 0.5, 0.8864], ["In", "1d", 0, 0, 0.5]], "relaxed_in": "r²SCAN", "starting_structure": "a calculated one from the Alexandria database"}, "ground_state": {"method": "r²SCAN", "program": "dft", "energy_above_hull_meV_per_atom": 21, "magnetic_order": "none"}, "notes_on_the_results": {"notes": ["The plasma frequency is 4.45 eV in the ab plane and 3.15 along c, with a root mean square of 4.06. On their own k-mesh, these sums have 0.44 states per eV and atom at the Fermi level.", "The resistivity times λ is 15.5 × 10⁻¹⁶ Ω m² in the ab plane and 32.9 along c, with a harmonic mean of 18.8."]}, "run_times": {"this_property": ["r²SCAN single point with band energies (10 atoms, 192 k-points, bands at 40 k-points): 31 s on 4 vCPUs (AMD EPYC).", "r²SCAN single point with band energies, 6 runs (10 atoms, 192 k-points): from 17 s (bands at 105 k-points) to 43 s (bands at 320 k-points) on 16 vCPUs (AMD EPYC), summing to 3.3 min.", "BoltzTraP2, band interpolation and Boltzmann transport, 4 runs (10 atoms, 8 bands): from 5 s (40 irreducible k-points) to 7 s (594 irreducible k-points) on 4 vCPUs (Intel Xeon), summing to 24 s.", "Together these used 56 vCPU-minutes."]}}